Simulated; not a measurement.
{"formula": "Ba4Cr2TaS9", "space_group": "P321", "property": "band gap", "method": {"name": "HSE06, without phonons or spin–orbit coupling", "program": "dft", "known_error": "In our tests on 44 magnetic insulators of 3d metals, HSE06 missed the measured gap, mostly an edge of absorption, by 0.7 eV on average, and was usually too wide."}, "notes": ["The least direct gap is taken within one spin.", "HSE06's band edges were sought on its k-mesh, at points where the ground state's bands lie at or near their edges, and where its own levels pointed to a narrower gap. So a place that symmetry doesn't fix is usually taken from those bands, and is only rough.", "HSE06 can open a false gap in a magnetic chalcogenide, pnictide or intermetallic compound of V, Cr, Fe, Co or Ni that is really a metal, or make a real gap far too wide: in one of our tests three times the measured one.", "Spin–orbit coupling, which is left out, may change this gap.", "Coordinates of k are in the reciprocal axes of the conventional cell.", "The remaining notes are on the crystal's structure and ground state.", "r²SCAN can choose the wrong magnetic order, or give one to a crystal that really has none."], "caution": "The crystal's structure or ground state is in some doubt; see the notes after the results.", "values": {"band_gap_eV": 1.18, "gap_type": "indirect", "valence_top_at": "near k = (0, 0, 0.44)", "conduction_bottom_at": "M", "least_direct_gap_eV": 1.42, "least_direct_gap_at": "near k = (0, 0, 0.44)", "band_gap_with_spin_orbit_eV": null}, "structure": {"cell": {"a": 11.974, "c": 9.35}, "sites": [["Ba", "3e", 0.3789, 0, 0], ["Ba", "3f", 0.3156, 0, 0.5], ["Ba", "6g", 0.0452, 0.7077, 0.2426], ["Cr", "2c", 0, 0, 0.3329], ["Cr", "2d", "1/3", "2/3", 0.1027], ["Cr", "2d", "1/3", "2/3", 0.4379], ["Ta", "1a", 0, 0, 0], ["Ta", "2d", "1/3", "2/3", 0.7525], ["S", "3f", 0.8442, 0, 0.5], ["S", "6g", 0.0148, 0.1646, 0.8248], ["S", "6g", 0.164, 0.5196, 0.2681], ["S", "6g", 0.1883, 0.6877, 0.9405], ["S", "6g", 0.1884, 0.6897, 0.5892]], "relaxed_in": "r²SCAN", "starting_structure": "a guess, made by putting other elements into another crystal's structure, and relaxing or resizing it with learned potentials"}, "ground_state": {"method": "r²SCAN", "program": "dft", "energy_above_hull_meV_per_atom": 0, "band_gap_eV": 0.56, "band_gap_with_spin_orbit_eV": 0.48, "magnetic_order": "ferrimagnetic", "kind_of_order_is_decided_in_this_method": false}, "notes_on_the_results": {"notes": ["Both edges belong to the minority spin.", "HSE06 with spin–orbit coupling isn't set up here for magnets. The change that the coupling makes in r²SCAN would leave a gap of 1.10 eV, but what it does to this partly filled shell there needn't hold in HSE06.", "The remaining notes are on the crystal's structure and ground state.", "The magnetic order is undecided, since the lowest states are too close to rank with confidence."]}, "run_times": {"this_property": ["HSE06 single point with band energies (48 atoms, 9 k-points, bands at 3 k-points, spin-polarised): 3.5 min on 32 vCPUs (AMD EPYC)."]}}